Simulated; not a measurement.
{"formula": "ThC2", "space_group": "C2/c", "property": "optical response and colour of a metal", "method": {"name": "r²SCAN", "program": "dft", "known_error": "In our tests on 21 metals, its reflectance near 633 nm missed the measured one by 4 percentage points in the median, but by 19 to 28 in copper, TiN and AuAl₂, and in an earlier test by 38 in VN."}, "notes": ["The spectrum is that of independent particles, without local fields or spin–orbit coupling. The free electrons' damping isn't calculated, but taken as 0.1 eV. The transitions between bands are smeared by 0.1 eV, and their lifetimes, which would smooth peaks and dips, are left out.", "A reflectance is a flat surface's at normal incidence, and the colour is that of its mirror reflection in daylight. They and ε are means over polarisations. The film is free-standing and has that mean ε, and the sunlight is AM1.5G. The sphere is far smaller than the wavelength, and a value for a range is a mean over photon energy.", "The lowest plasmon is taken as the first energy at which ε₁ rises through zero with an ε₂ under 2, or under 5 if that zero is sharp. The strongest peak of energy loss can lie far higher. Over 8 eV ε₁ often grazes zero, so the plasmon can be many eV wide, and another zero could have counted. Its energy hasn't been tested against measurement."], "caution": "The crystal's structure or ground state is in some doubt; see the notes after the results.", "structure": {"cell": {"a": 6.732, "b": 4.255, "c": 6.749, "beta": 103.49}, "sites": [["Th", "4e", 0, 0.2109, 0.25], ["C", "8f", 0.1992, 0.3673, 0.947]], "relaxed_in": "r²SCAN", "starting_structure": "a calculated one from the Materials Project"}, "values": {"unscreened_plasma_energy_of_free_electrons_eV": 5.83, "least_unscreened_plasma_energy_over_polarisations_eV": 3.74, "polarisation_of_plasmon_and_onset": "in the direction in which the crystal conducts best", "lowest_plasmon_eV": 15.61, "interband_onset_eV": null, "reflectance_percent": {"450 nm": 48, "550 nm": 70, "633 nm": 70, "650 nm": 70}, "permittivity_at_633_nm": {"ε1": -6.2, "ε2": 13}, "interband_ε2": {"0.5 eV": 40, "0.75 eV": 15, "1 eV": 7.4, "1.25 eV": 5.0, "1.5 eV": 7.5, "2 eV": 12, "3 eV": 2.7, "5 eV": 3.9}, "plasmonic_quality_−ε1/ε2_at_633_nm": 0.48, "colour_CIELAB": {"L*": 86, "a*": -6, "b*": 18, "C*": 19}, "sunlight_absorbed_by_an_opaque_piece_percent": 32, "daylight_through_a_10_nm_film_percent": 44, "width_of_hyperbolic_range_eV": 0.19, "absorption_of_a_small_sphere_in_water_um2_per_um3": {"400 to 700 nm": 47, "700 to 1350 nm": 4.6}, "mean_interband_ε2_from_800_to_2500_nm": 12}, "ground_state": {"method": "r²SCAN", "program": "dft", "energy_above_hull_meV_per_atom": 0, "magnetic_order": "none"}, "notes_on_the_results": {"notes": ["The free electrons' plasma energy is 5.83 eV (7.0 at 24° from a, 6.3 along b and 3.7 at 10° from c). The plasmon is given for light polarised in the direction in which the crystal conducts best. That polarisation's ε₁ first rises through zero at 3.12 eV, but with an ε₂ of 2.0 that is too damped to count as a plasmon. With such a loss a zero counts only if its width is under a fifth of its energy, and this one's width is 0.68 eV. The lowest zero that is sharp, or has little loss, is the plasmon at 15.61 eV.", "Up to 8 eV, the mean ε₂ of the transitions between bands has local peaks of 13 at 1.9 eV and 4.8 at 4.3 eV. For light polarised in the direction in which the crystal conducts best, the ε₂ of the transitions between bands is already over 1 at 0.3 eV, the lowest energy that is looked at, so no onset is given. A clear window, in which it stays under 1 just above the plasmon, is looked for only where the plasmon lies under 5 eV.", "At 633 nm, by axis, ε is −9.5 + 3.2i at 29° from a, −7.0 + 7.7i along b and −2.0 + 28i at 15° from c. Depending on the polarisation, the reflectance runs from 61 to 85%, a contrast of 25 points by the unrounded values.", "Between 0.5 and 5 eV, a small sphere of it in water absorbs with its most prominent peak at 2.64 eV, where its cross-section for each volume is 77 μm² per μm³ and ε is −2.9 + 2.8i for the polarisation that absorbs most. The sphere's plasmon needs ε₁ near −3.5 and a small ε₂.", "From 1.26 eV to 1.45 eV the crystal is hyperbolic: ε₁ is negative for one polarisation and positive for another, and in both larger in size than ε₂. The loss matters least at 1.36 eV, where ε is −27 + 4.5i nearly perpendicular to the bc plane and 12 + 10i at 6° from c. Its lower end is set by the positive ε₁, and just beyond it ε is 7.8 + 7.9i at 6° from c. Its upper end is set by the positive ε₁, and just beyond it ε is 14 + 14i at 6° from c.", "The remaining notes are on the crystal's structure and ground state.", "Learned potentials relaxed some other structures of this formula and put them higher, and DFT didn't calculate them, so one may still be lower."]}, "run_times": {"this_property": ["r²SCAN single point with independent-particle optics (6 atoms, 720 k-points, 53 empty bands): 50 min on 4 vCPUs (AMD EPYC)."]}}